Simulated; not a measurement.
{"material": "Al₀.₇₅Ga₀.₂₅N/Al₀.₀₆₂₅Ga₀.₉₃₇₅N on AlN(0001)", "family": "junctions of wurtzite nitrides and oxides", "design": {"substrate": "AlN", "face": "0001", "first": "Al0.75Ga0.25N", "second": "Al0.0625Ga0.9375N"}, "junction": "Al₀.₇₅Ga₀.₂₅N/Al₀.₀₆₂₅Ga₀.₉₃₇₅N on AlN(0001)", "substrate": "AlN", "face": "0001", "method": "VASP. Each layer is strained to the substrate's lattice and relaxed in r²SCAN+rVV10. Its band edges are HSE06's, plus the shift that spin–orbit coupling gives the valence edge in r²SCAN. A superlattice of the two, relaxed in r²SCAN, lines them up. An alloy's conduction edge is the centre of its lowest unfolded valley.", "check_against_measurements": {"summary": "Against ten measured wurtzite junctions, all with GaN or ZnO as one side, changes in the barrier for holes were worse than predicting none. That comes from ScAlN on GaN, which missed a second-hand value (Jin et al., 2020, as quoted by Lonergan et al., 2026) by 0.79 eV. Our DFT code gives the same barrier within 0.01, and the cause is unchecked. Scandium was left out of these rules after that was seen. The other nine missed by 0.07 on average, where their measured barriers average only 0.11 and none is over 0.25, so they miss the bar too. Of four barriers for electrons, two came out at about half the measured value, and one at over twice it. Larger barriers are unchecked, and the gaps weren't scored.", "properties": {"barrier for electrons": {"bar": "missed, with only four measured junctions against the six needed, which were 0.18 eV off on barriers that average 0.33", "least_change_taken_as_resolved": "0.35 eV"}, "barrier for holes": {"bar": "missed, with an error in a change of 0.25 eV, or 0.09 without one junction with scandium, where predicting no change has 0.17 and the bar is half of that", "least_change_taken_as_resolved": "0.35 eV"}}, "failed": {"barrier for holes, counting one junction with scandium, which was then left out of the family": "an error in a change of 0.25 eV, against a bar of 0.09 and 0.17 for predicting no change"}}, "limits": "The atoms are at rest and the interfaces abrupt. Each layer is taken as coherent and uniform, whether or not it could be grown so. This method's gaps are mostly too small, by up to about 0.3 eV in cubic III–V compounds, 0.5 in cubic II–VI ones and 0.9 in ZnO, so it can close a narrow gap that is really open. On this polar face the layers' polarisation gives them fields. The barriers are the steps at the interfaces, without those. An alloy's small cell can split its top valence bands without any strain, which lifts its valence edge. The small cell also mixes the valleys, so the conduction edge can lie 0.3 eV above the cell's lowest level, and is then uncertain by about 0.1. The line-up is the mean over two cuts of the alloy's cell, of which the first is shown.", "definition": "A barrier is the step in energy that a carrier meets in passing from the first layer into the second, as the mean of the superlattice's two interfaces. For electrons it is the second layer's conduction edge less the first's, and for holes the first layer's valence edge less the second's.", "barriers_eV": {"HSE06": {"electrons": -0.887, "holes": -0.703}, "HSE06 with spin–orbit coupling": {"electrons": -0.887, "holes": -0.702}}, "alignment_as_calculated": "of type I, with both carriers in the second layer", "fields_along_0001_in_the_superlattices_layers_MV_per_cm": [3.5, -3.4], "first_layer": {"material": "Al0.75Ga0.25N", "cell": "one special quasirandom structure of 32 atoms", "unstrained_a_by_Vegards_law_A": 3.122, "mean_strain_in_plane_percent": -0.64, "strain_along_growth_axis_percent": 0.47, "mean_tensile_stress_in_plane_GPa": -2.9, "mean_bond_lengths_A": {"Al–N": 1.885, "Ga–N": 1.936}, "band_gap_eV": {"HSE06": 5.045, "HSE06 with spin–orbit coupling": 5.042}, "HSE06_valleys_above_conduction_edge_eV": {"Γ": [0.0], "U": [1.04, 1.05, 1.03], "K": [1.27], "M": [1.9, 1.92, 1.9]}, "r2SCAN_splitting_of_top_two_valence_bands_by_strain_and_the_cells_low_symmetry_eV": 0.013, "structure_before_relaxing": {"cell_A": [[6.204, 0.0, 0.0], [-3.102, 5.373, 0.0], [0.0, 0.0, 10.085]], "symbols": ["Al", "N", "Al", "N", "Al", "N", "Ga", "N", "Al", "N", "Ga", "N", "Al", "N", "Al", "N", "Al", "N", "Al", "N", "Al", "N", "Ga", "N", "Al", "N", "Al", "N", "Ga", "N", "Al", "N"], "positions_A": [[-0.0, 1.791, 1.261], [-0.0, 1.791, 3.152], [1.551, 0.895, 3.782], [1.551, 0.895, 0.63], [-0.0, 1.791, 6.303], [-0.0, 1.791, 8.194], [1.551, 0.895, 8.824], [1.551, 0.895, 5.673], [-1.551, 4.477, 1.261], [-1.551, 4.477, 3.152], [-0.0, 3.582, 3.782], [-0.0, 3.582, 0.63], [-1.551, 4.477, 6.303], [-1.551, 4.477, 8.194], [-0.0, 3.582, 8.824], [-0.0, 3.582, 5.673], [3.102, 1.791, 1.261], [3.102, 1.791, 3.152], [4.653, 0.895, 3.782], [4.653, 0.895, 0.63], [3.102, 1.791, 6.303], [3.102, 1.791, 8.194], [4.653, 0.895, 8.824], [4.653, 0.895, 5.673], [1.551, 4.477, 1.261], [1.551, 4.477, 3.152], [3.102, 3.582, 3.782], [3.102, 3.582, 0.63], [1.551, 4.477, 6.303], [1.551, 4.477, 8.194], [3.102, 3.582, 8.824], [3.102, 3.582, 5.673]]}, "structure_after_relaxing": {"cell_A": [[6.204, 0.0, 0.0], [-3.102, 5.373, 0.0], [0.0, 0.0, 10.094]], "symbols": ["Al", "N", "Al", "N", "Al", "N", "Ga", "N", "Al", "N", "Ga", "N", "Al", "N", "Al", "N", "Al", "N", "Al", "N", "Al", "N", "Ga", "N", "Al", "N", "Al", "N", "Ga", "N", "Al", "N"], "positions_A": [[0.001, 1.794, 1.264], [0.003, 1.752, 3.15], [1.551, 0.893, 3.774], [1.554, 0.898, 0.689], [0.001, 1.785, 6.287], [-0.001, 1.828, 8.176], [1.553, 0.898, 8.829], [1.551, 0.891, 5.681], [-1.554, 4.474, 1.252], [-1.586, 4.497, 3.14], [-0.002, 3.583, 3.773], [-0.003, 3.579, 0.644], [-1.557, 4.478, 6.299], [-1.554, 4.439, 8.198], [-0.007, 3.58, 8.833], [-0.033, 3.565, 5.714], [3.1, 1.797, 1.276], [3.099, 1.792, 3.172], [4.653, 0.896, 3.762], [4.65, 0.9, 0.701], [3.102, 1.793, 6.272], [3.102, 1.832, 8.163], [4.65, 0.906, 8.843], [4.654, 0.93, 5.659], [1.553, 4.471, 1.249], [1.585, 4.493, 3.144], [3.104, 3.582, 3.765], [3.105, 3.576, 0.64], [1.559, 4.478, 6.307], [1.553, 4.441, 8.259], [3.108, 3.578, 8.835], [3.137, 3.566, 5.654]]}}, "second_layer": {"material": "Al0.0625Ga0.9375N", "cell": "one special quasirandom structure of 32 atoms", "unstrained_a_by_Vegards_law_A": 3.177, "mean_strain_in_plane_percent": -2.36, "strain_along_growth_axis_percent": 1.19, "mean_tensile_stress_in_plane_GPa": -11.5, "mean_bond_lengths_A": {"Al–N": 1.872, "Ga–N": 1.924}, "band_gap_eV": {"HSE06": 3.456, "HSE06 with spin–orbit coupling": 3.453}, "HSE06_valleys_above_conduction_edge_eV": {"Γ": [0.0], "U": [1.89, 1.89, 1.89], "K": [2.5], "M": [3.21, 3.21, 3.21]}, "r2SCAN_splitting_of_top_two_valence_bands_by_strain_and_the_cells_low_symmetry_eV": 0.005, "structure_before_relaxing": {"cell_A": [[6.204, 0.0, 0.0], [-3.102, 5.373, 0.0], [0.0, 0.0, 10.485]], "symbols": ["Al", "N", "Ga", "N", "Ga", "N", "Ga", "N", "Ga", "N", "Ga", "N", "Ga", "N", "Ga", "N", "Ga", "N", "Ga", "N", "Ga", "N", "Ga", "N", "Ga", "N", "Ga", "N", "Ga", "N", "Ga", "N"], "positions_A": [[-0.0, 1.791, 1.311], [-0.0, 1.791, 3.277], [1.551, 0.895, 3.932], [1.551, 0.895, 0.655], [-0.0, 1.791, 6.553], [-0.0, 1.791, 8.519], [1.551, 0.895, 9.175], [1.551, 0.895, 5.898], [-1.551, 4.477, 1.311], [-1.551, 4.477, 3.277], [-0.0, 3.582, 3.932], [-0.0, 3.582, 0.655], [-1.551, 4.477, 6.553], [-1.551, 4.477, 8.519], [-0.0, 3.582, 9.175], [-0.0, 3.582, 5.898], [3.102, 1.791, 1.311], [3.102, 1.791, 3.277], [4.653, 0.895, 3.932], [4.653, 0.895, 0.655], [3.102, 1.791, 6.553], [3.102, 1.791, 8.519], [4.653, 0.895, 9.175], [4.653, 0.895, 5.898], [1.551, 4.477, 1.311], [1.551, 4.477, 3.277], [3.102, 3.582, 3.932], [3.102, 3.582, 0.655], [1.551, 4.477, 6.553], [1.551, 4.477, 8.519], [3.102, 3.582, 9.175], [3.102, 3.582, 5.898]]}, "structure_after_relaxing": {"cell_A": [[6.204, 0.0, 0.0], [-3.102, 5.373, 0.0], [0.0, 0.0, 10.459]], "symbols": ["Al", "N", "Ga", "N", "Ga", "N", "Ga", "N", "Ga", "N", "Ga", "N", "Ga", "N", "Ga", "N", "Ga", "N", "Ga", "N", "Ga", "N", "Ga", "N", "Ga", "N", "Ga", "N", "Ga", "N", "Ga", "N"], "positions_A": [[0.0, 1.791, 1.31], [-0.0, 1.791, 3.197], [1.544, 0.9, 3.923], [1.517, 0.915, 0.663], [0.0, 1.791, 6.551], [-0.0, 1.791, 8.487], [1.549, 0.897, 9.176], [1.549, 0.897, 5.865], [-1.55, 4.478, 1.319], [-1.552, 4.477, 3.258], [-0.0, 3.573, 3.923], [0.0, 3.543, 0.663], [-1.549, 4.479, 6.548], [-1.548, 4.479, 8.492], [-0.0, 3.579, 9.176], [0.0, 3.579, 5.865], [3.102, 1.79, 1.319], [3.102, 1.792, 3.258], [4.66, 0.9, 3.923], [4.687, 0.915, 0.663], [3.102, 1.788, 6.548], [3.102, 1.787, 8.492], [4.655, 0.897, 9.176], [4.655, 0.897, 5.865], [1.55, 4.478, 1.319], [1.552, 4.477, 3.258], [3.102, 3.582, 3.937], [3.102, 3.582, 0.639], [1.549, 4.479, 6.548], [1.548, 4.479, 8.492], [3.102, 3.582, 9.162], [3.102, 3.582, 5.877]]}}, "superlattice_before_relaxing": {"cell_A": [[6.204, 0.0, 0.0], [-3.102, 5.373, 0.0], [0.0, 0.0, 30.829]], "symbols": ["Al", "N", "Al", "N", "Al", "N", "Ga", "N", "Al", "N", "Ga", "N", "Al", "N", "Al", "N", "Al", "N", "Al", "N", "Al", "N", "Ga", "N", "Al", "N", "Al", "N", "Ga", "N", "Al", "N", "Al", "N", "Al", "N", "Al", "N", "Ga", "N", "Al", "N", "Al", "N", "Al", "N", "Al", "N", "Al", "N", "Ga", "N", "Ga", "N", "Ga", "N", "Ga", "N", "Ga", "N", "Ga", "N", "Ga", "N", "Ga", "N", "Ga", "N", "Ga", "N", "Ga", "N", "Ga", "N", "Ga", "N", "Ga", "N", "Ga", "N", "Al", "N", "Ga", "N", "Ga", "N", "Ga", "N", "Ga", "N", "Ga", "N", "Ga", "N", "Ga", "N"], "positions_A": [[0.001, 1.794, 1.264], [0.003, 1.752, 3.15], [1.551, 0.893, 3.774], [1.554, 0.898, 0.689], [0.001, 1.785, 6.287], [-0.001, 1.828, 8.176], [1.553, 0.898, 8.829], [1.551, 0.891, 5.681], [-1.554, 4.474, 1.252], [-1.586, 4.497, 3.14], [-0.002, 3.583, 3.773], [-0.003, 3.579, 0.644], [-1.557, 4.478, 6.299], [-1.554, 4.439, 8.198], [-0.007, 3.58, 8.833], [-0.033, 3.565, 5.714], [3.1, 1.797, 1.276], [3.099, 1.792, 3.172], [4.653, 0.896, 3.762], [4.65, 0.9, 0.701], [3.102, 1.793, 6.272], [3.102, 1.832, 8.163], [4.65, 0.906, 8.843], [4.654, 0.93, 5.659], [1.553, 4.471, 1.249], [1.585, 4.493, 3.144], [3.104, 3.582, 3.765], [3.105, 3.576, 0.64], [1.559, 4.478, 6.307], [1.553, 4.441, 8.259], [3.108, 3.578, 8.835], [3.137, 3.566, 5.654], [0.001, 1.794, 11.358], [0.003, 1.752, 13.244], [1.551, 0.893, 13.867], [1.554, 0.898, 10.783], [-1.554, 4.474, 11.345], [-1.586, 4.497, 13.233], [-0.002, 3.583, 13.866], [-0.003, 3.579, 10.738], [3.1, 1.797, 11.369], [3.099, 1.792, 13.266], [4.653, 0.896, 13.856], [4.65, 0.9, 10.794], [1.553, 4.471, 11.342], [1.585, 4.493, 13.237], [3.104, 3.582, 13.859], [3.105, 3.576, 10.734], [-0.0, 1.791, 16.45], [-0.0, 1.791, 18.337], [1.544, 0.9, 19.063], [1.517, 0.915, 15.803], [0.0, 1.791, 21.691], [-0.0, 1.791, 23.628], [1.549, 0.897, 24.317], [1.549, 0.897, 21.005], [-1.55, 4.478, 16.46], [-1.552, 4.477, 18.398], [-0.0, 3.573, 19.063], [-0.0, 3.543, 15.803], [-1.549, 4.479, 21.689], [-1.548, 4.479, 23.632], [0.0, 3.579, 24.317], [0.0, 3.579, 21.005], [3.102, 1.79, 16.46], [3.102, 1.792, 18.398], [4.66, 0.9, 19.063], [4.687, 0.915, 15.803], [3.102, 1.788, 21.689], [3.102, 1.787, 23.632], [4.655, 0.897, 24.317], [4.655, 0.897, 21.005], [1.55, 4.478, 16.46], [1.552, 4.477, 18.398], [3.102, 3.582, 19.078], [3.102, 3.582, 15.779], [1.549, 4.479, 21.689], [1.548, 4.479, 23.632], [3.102, 3.582, 24.302], [3.102, 3.582, 21.018], [-0.0, 1.791, 26.91], [-0.0, 1.791, 28.797], [1.544, 0.9, 29.523], [1.517, 0.915, 26.263], [-1.55, 4.478, 26.919], [-1.552, 4.477, 28.858], [-0.0, 3.573, 29.523], [-0.0, 3.543, 26.263], [3.102, 1.79, 26.919], [3.102, 1.792, 28.858], [4.66, 0.9, 29.523], [4.687, 0.915, 26.263], [1.55, 4.478, 26.919], [1.552, 4.477, 28.858], [3.102, 3.582, 29.537], [3.102, 3.582, 26.238]]}, "superlattice_after_relaxing": {"cell_A": [[6.204, 0.0, 0.0], [-3.102, 5.373, 0.0], [0.0, 0.0, 30.829]], "symbols": ["Al", "N", "Al", "N", "Al", "N", "Ga", "N", "Al", "N", "Ga", "N", "Al", "N", "Al", "N", "Al", "N", "Al", "N", "Al", "N", "Ga", "N", "Al", "N", "Al", "N", "Ga", "N", "Al", "N", "Al", "N", "Al", "N", "Al", "N", "Ga", "N", "Al", "N", "Al", "N", "Al", "N", "Al", "N", "Al", "N", "Ga", "N", "Ga", "N", "Ga", "N", "Ga", "N", "Ga", "N", "Ga", "N", "Ga", "N", "Ga", "N", "Ga", "N", "Ga", "N", "Ga", "N", "Ga", "N", "Ga", "N", "Ga", "N", "Ga", "N", "Al", "N", "Ga", "N", "Ga", "N", "Ga", "N", "Ga", "N", "Ga", "N", "Ga", "N", "Ga", "N"], "positions_A": [[0.001, 1.787, 1.26], [0.002, 1.75, 3.143], [1.552, 0.894, 3.777], [1.55, 0.898, 0.658], [0.001, 1.786, 6.294], [-0.0, 1.829, 8.178], [1.554, 0.899, 8.84], [1.551, 0.892, 5.679], [-1.553, 4.481, 1.252], [-1.585, 4.501, 3.135], [-0.003, 3.582, 3.776], [0.0, 3.579, 0.669], [-1.558, 4.479, 6.304], [-1.554, 4.44, 8.199], [-0.007, 3.58, 8.841], [-0.033, 3.565, 5.714], [3.101, 1.789, 1.263], [3.1, 1.789, 3.159], [4.653, 0.897, 3.768], [4.654, 0.898, 0.662], [3.102, 1.794, 6.278], [3.102, 1.834, 8.165], [4.65, 0.907, 8.852], [4.654, 0.932, 5.659], [1.553, 4.479, 1.256], [1.585, 4.498, 3.144], [3.105, 3.581, 3.762], [3.102, 3.579, 0.666], [1.56, 4.478, 6.313], [1.553, 4.441, 8.26], [3.108, 3.578, 8.845], [3.138, 3.565, 5.649], [0.0, 1.796, 11.369], [0.001, 1.755, 13.248], [1.549, 0.896, 13.876], [1.554, 0.898, 10.79], [-1.552, 4.474, 11.36], [-1.583, 4.496, 13.247], [0.0, 3.581, 13.892], [-0.003, 3.581, 10.741], [3.101, 1.797, 11.384], [3.101, 1.792, 13.276], [4.655, 0.896, 13.873], [4.65, 0.901, 10.798], [1.552, 4.473, 11.354], [1.583, 4.495, 13.243], [3.101, 3.583, 13.87], [3.105, 3.577, 10.74], [-0.0, 1.782, 16.434], [-0.0, 1.786, 18.33], [1.545, 0.9, 19.05], [1.517, 0.914, 15.769], [-0.0, 1.791, 21.681], [-0.0, 1.79, 23.628], [1.548, 0.896, 24.313], [1.549, 0.897, 21.002], [-1.558, 4.483, 16.45], [-1.555, 4.478, 18.395], [-0.0, 3.571, 19.043], [-0.0, 3.545, 15.833], [-1.548, 4.478, 21.677], [-1.547, 4.479, 23.632], [-0.0, 3.578, 24.312], [-0.0, 3.578, 20.997], [3.102, 1.79, 16.433], [3.102, 1.791, 18.385], [4.659, 0.9, 19.051], [4.687, 0.914, 15.767], [3.102, 1.787, 21.682], [3.102, 1.786, 23.635], [4.656, 0.896, 24.312], [4.654, 0.897, 21.002], [1.558, 4.483, 16.45], [1.554, 4.478, 18.395], [3.102, 3.579, 19.068], [3.102, 3.584, 15.75], [1.547, 4.478, 21.678], [1.547, 4.478, 23.632], [3.102, 3.582, 24.296], [3.102, 3.58, 21.017], [-0.0, 1.79, 26.912], [-0.0, 1.791, 28.809], [1.545, 0.9, 29.53], [1.516, 0.914, 26.269], [-1.55, 4.477, 26.919], [-1.551, 4.476, 28.868], [0.0, 3.573, 29.535], [-0.0, 3.541, 26.269], [3.102, 1.789, 26.916], [3.102, 1.79, 28.864], [4.659, 0.9, 29.531], [4.688, 0.914, 26.269], [1.55, 4.477, 26.919], [1.55, 4.477, 28.868], [3.102, 3.58, 29.541], [3.102, 3.582, 26.243]]}, "run_times": ["r²SCAN+rVV10 relaxation of a strained layer in VASP, 2 runs (32 atoms): 926 to 1,339 s each on 16 vCPUs (AMD EPYC, Intel Xeon).", "r²SCAN and HSE06 levels of a strained layer in VASP, 2 runs (32 atoms): 957 to 2,061 s each on 16 vCPUs (AMD EPYC, Intel Xeon).", "r²SCAN levels of a strained layer, without and with spin–orbit coupling, in VASP, 2 runs (32 atoms): 460 to 803 s each on 16 vCPUs (Intel Xeon).", "r²SCAN relaxation of the superlattice in VASP, 2 runs (96 atoms): 1,062 to 1,136 s each on 60 vCPUs (Intel Xeon)."]}